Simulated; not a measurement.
{"formula": "Sc4Mn4Si7", "space_group": "I4/mmm", "property": "magnetic ground state among collinear orders", "method": {"name": "r²SCAN", "program": "dft", "known_error": "On metals of V to Ni other than oxides and halides in our tests, it told rightly whether a magnet has a net moment or is an antiferromagnet in 82 of 96, made strong magnets' net moments 14% too large on average, and gave moments to 13 of 22 that have no magnetic order. Its competing phases and elements may have used any of our builds. Put on one zero, their energies agreed within 0.13 meV per atom in nine of ten, but about one magnetic run in fifty ended in another state."}, "notes": ["The moments are spins alone, and a site's is that within a sphere whose radius is about 0.4 of its atom's shortest bond.", "A label such as Sc2 counts that element's sites, in the structure's order.", "Plain r²SCAN's moments in the antiferromagnetic metals that we tested were about right where the measured ones are large, but 1 to 2 μB too high where those are about 2 μB or less. Plain r²SCAN also gives moments, small or large, to many metals that have no magnetic order."], "caution": "Some of these results are doubtful; see the notes after them.", "values": {"magnetic_order": "antiferromagnetic", "kind_of_order_is_decided_in_this_method": true, "net_moment_μB_per_formula_unit": 0.0, "site_moments_μB": {"Sc2": [0.16, -0.16], "Mn": [2.35, -2.35], "Si3": [0.12, -0.12], "Si4": [0.1, -0.1]}, "list_of_orders": [{"order": "the ground state's order (spins opposed in none of the Mn–Mn pairs at 2.58 Å, all at 3.77 Å and none at 3.92 Å)", "energy_meV_per_magnetic_atom": -47}, {"order": "spins opposed in none of the Mn–Mn pairs at 2.58 Å, all at 3.77 Å and half at 3.92 Å", "energy_meV_per_magnetic_atom": -30}, {"order": "spins opposed in none of the Mn–Mn pairs at 2.58 Å, half at 3.77 Å and half at 3.92 Å", "energy_meV_per_magnetic_atom": -11.8}, {"order": "spins opposed in none of the Mn–Mn pairs at 2.58 Å, none at 3.77 Å and half at 3.92 Å", "energy_meV_per_magnetic_atom": -4.1}, {"order": "parallel spins", "energy_meV_per_magnetic_atom": 0}, {"order": "spins opposed in all of the Mn–Mn pairs at 2.58 Å, none at 3.77 Å and all at 3.92 Å", "energy_meV_per_magnetic_atom": 153}]}, "structure": {"cell": {"a": 13.177, "c": 5.166}, "sites": [["Sc", "8h", 0.3618, 0.3618, 0], ["Sc", "8i", 0.1961, 0, 0], ["Mn", "16k", 0.1477, 0.6477, 0.25], ["Si", "4e", 0, 0, 0.2495], ["Si", "8h", 0.2073, 0.2073, 0], ["Si", "8i", 0.4102, 0, 0], ["Si", "8j", 0.2062, 0.5, 0]], "relaxed_in": "r²SCAN", "starting_structure": "a calculated one from the Materials Project"}, "ground_state": {"method": "r²SCAN", "program": "dft", "energy_above_hull_meV_per_atom": 16}, "notes_on_the_results": {"notes": ["By their coarse meshes of k-points, the list's energies can be several meV off.", "Spins are parallel out to 2.58 Å, and opposed in all of the Mn–Mn pairs at 3.81 Å and in none at 3.89 Å. The spins form (100) layers 2.7 to 3.9 Å apart, two up and two down.", "This is the lowest state found from 36 collinear starts. The list's distances and energies, per Mn, are from rougher runs with fewer k-points, on the structure relaxed from parallel spins. With the two compared states relaxed and with the full k-points, this state lies 50 meV per Mn below parallel spins. The list leaves out further states, from +13.4 up."]}}